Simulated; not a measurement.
{"formula": "Sr6Sb3P", "space_group": "P2_1/c", "property": "relaxed structure and formation energy", "method": {"name": "r²SCAN+rVV10", "program": "dft"}, "notes": ["A learned potential took the relaxation's first steps, and DFT finished it. No distortion of lower symmetry was looked for, except any that an order of spins or orbitals brings, so the crystal may be unstable against one.", "The values with spin–orbit coupling rest on a further run, with no atom moved. All the others leave it out.", "The hull is built from a list of measured and predicted phases of these elements, in the same method. Most of those were relaxed by a learned potential and then loosely by DFT, which in a few left the potential's cell as it was.", "A label such as Sr1 counts that element's sites, in the structure's order.", "Our list of phases has no other structure of this formula, so none was compared.", "The gap in r²SCAN+rVV10 is typically 20 to 30% too narrow, by our tests."], "structure": {"cell": {"a": 7.975, "b": 8.538, "c": 13.829, "beta": 124.91}, "sites": [["Sr", "4e", 0.1312, 0.1809, 0.4355], ["Sr", "4e", 0.251, 0.6999, 0.4278], ["Sr", "4e", 0.3995, 0.0687, 0.2595], ["Sb", "2a", 0, 0, 0], ["Sb", "4e", 0.2227, 0.0772, 0.7478], ["P", "2d", 0.5, 0, 0.5]], "relaxed_in": "r²SCAN+rVV10", "before_relaxation": {"source": "a calculated one from the Alexandria database", "space_group": "P2_1/c", "cell": {"a": 8.016, "b": 8.589, "c": 13.911, "beta": 124.52}, "sites": [["Sr", "4e", 0.1327, 0.1797, 0.437], ["Sr", "4e", 0.2489, 0.7012, 0.4258], ["Sr", "4e", 0.3985, 0.0673, 0.2597], ["Sb", "2a", 0, 0, 0], ["Sb", "4e", 0.2197, 0.0779, 0.7457], ["P", "2d", 0.5, 0, 0.5]]}}, "values": {"formation_energy_eV_per_atom": -1.213, "energy_above_hull_meV_per_atom": 54, "cohesive_energy_eV_per_atom": 3.57, "band_gap_eV": 1.23, "gap_is_direct": true, "least_direct_gap_eV": 1.23, "density_g_per_cm3": 3.97, "volume_Å3_per_atom": 38.61, "magnetic_order": "none", "formation_energy_with_spin_orbit_eV_per_atom": -1.214, "band_gap_with_spin_orbit_eV": 1.17, "least_direct_gap_with_spin_orbit_eV": 1.17, "dimensions_of_bonding": 3, "is_polar": false, "nearest_neighbours_Å": {"Sr–P": 2.97, "Sr–Sb": 3.19}, "neighbours": {"Sr1": "1 P at 2.97 Å and 4 Sb at 3.22 to 4.04 Å", "Sr2": "1 P at 3.04 Å, 4 Sb (3 at 3.19 to 3.64 and 1 at 4.16 Å) and 4 Sr at 4.07 to 4.27 Å", "Sr3": "1 P at 3.00 Å and 3 Sb (1 at 3.21, 1 at 3.30 and 1 at 3.31 Å) [SrPSb₃, with angles of 89 to 135°]", "Sb1": "6 Sr (2 at 3.19, 2 at 3.21 and 2 at 3.22 Å) [octahedron, angles 83 to 97°]", "Sb2": "8 Sr at 3.30 to 4.16 Å", "P": "6 Sr (2 at 2.97, 2 at 3.00 and 2 at 3.04 Å) [PSr₆ octahedron, angles 85 to 95°]"}, "lowest_mixture_of_other_formulas": [{"formula": "Sr3Sb2", "space_group": "Pnma", "share_of_atoms": 0.5, "formation_energy_eV_per_atom": -1.257, "structure_is_by_analogy": true}, {"formula": "Sr3SbP", "space_group": "Pnma", "share_of_atoms": 0.5, "formation_energy_eV_per_atom": -1.277, "structure_is_by_analogy": true}], "energy_above_that_mixture_meV_per_atom": 54}, "notes_on_the_results": {"notes": ["The formation energy is relative to fcc Sr (ferromagnetic in r²SCAN+rVV10, unlike the real metal; the moments lower that metal by about 8 meV per Sr atom), rhombohedral Sb and black P (measured enthalpies usually start from red P or else from white P, which lies higher).", "The relaxed crystal is itself among the listed phases, one from Alexandria.", "No moments survive from a start with parallel spins.", "The band gap is direct, at Γ."], "on_the_method": {"known_error": "On compounds with a large volume per atom in our tests, it missed measured formation enthalpies by 0.06 eV per atom and volumes by 1.7% on average. Its competing phases and elements may have used any of our builds. Put on one zero, their energies agreed within 0.13 meV per atom in nine of ten, but about one magnetic run in fifty ended in another state."}}, "run_times": {"relaxation_and_ground_state": ["The learned potential PET-MAD, first guess at the structure, which DFT may not use (20 atoms): 13 s on 4 vCPUs (Intel Xeon).", "r²SCAN+rVV10 single point (20 atoms, 12 k-points, spin-polarised): 11 s on 16 vCPUs (AMD EPYC).", "r²SCAN+rVV10 single point (20 atoms, 8 k-points): 17 s on 4 vCPUs (AMD EPYC).", "r²SCAN+rVV10 relaxation, 2 runs (20 atoms): 16 s (12 k-points, 6 steps) and 17 s (60 k-points, 2 steps) on 16 vCPUs (AMD EPYC).", "r²SCAN+rVV10 single point with band energies, 2 runs (20 atoms, 12 k-points): 7 s (bands at 10 k-points) and 23 s (bands at 55 k-points) on 16 vCPUs (AMD EPYC).", "r²SCAN+rVV10+SOC single point with band energies (20 atoms, 8 k-points, bands at 12 k-points): 25 s on 16 vCPUs (AMD EPYC).", "Together these used 28 vCPU-minutes."]}}